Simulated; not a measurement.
{"formula": "Cu2In2O5", "space_group": "Pna2_1", "property": "a calculation that gave no result", "of": {"calculation": "magnetocrystalline anisotropy", "settings": {"functional": "r2SCAN", "self-consistent": false}}, "method": {"name": "magnetocrystalline anisotropy, for the crystal as relaxed in r²SCAN", "program": "dft"}, "notes": ["The remaining notes are on the crystal's structure and ground state.", "r²SCAN can choose the wrong magnetic order, or give one to a crystal that really has none."], "caution": "The crystal's structure or ground state is in some doubt; see the notes after the results.", "structure": {"cell": {"a": 10.576, "b": 3.296, "c": 12.301}, "sites": [["Cu", "4a", 0.0095, 0.1631, 0], ["Cu", "4a", 0.2401, 0.3466, 0.1062], ["In", "4a", 0.0384, 0.2907, 0.718], ["In", "4a", 0.2117, 0.2885, 0.3886], ["O", "4a", 0.071, 0.2115, 0.1503], ["O", "4a", 0.0776, 0.7755, 0.3593], ["O", "4a", 0.1244, 0.1893, 0.5528], ["O", "4a", 0.1723, 0.7911, 0.7467], ["O", "4a", 0.1787, 0.295, 0.9558]], "relaxed_in": "r²SCAN", "starting_structure": "a measured one from the Crystallography Open Database"}, "ground_state": {"method": "r²SCAN", "program": "dft", "energy_above_hull_meV_per_atom": 25, "magnetic_order": "antiferromagnetic"}, "notes_on_the_results": {"notes": ["The anisotropy is not settled, since the spins' response to spin–orbit coupling comes out unstable. An unstable response may be the method's fault, or the calculated collinear order may be no minimum.", "The remaining notes are on the crystal's structure and ground state.", "Without a U, the gap in r²SCAN of a compound with moments on an open d shell can be several times too narrow."]}, "run_times": {"this_calculation": ["r²SCAN single point with force-theorem magnetic anisotropy, stopped by an error, 3 runs (36 atoms, 24 k-points, spin-polarised): 2.8 to 4.3 min each on 16 vCPUs, summing to 10 min."]}}